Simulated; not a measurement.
{"formula": "La4Ni3O10", "space_group": "Cmce", "property": "relaxed structure and ground state", "method": {"name": "B3LYP", "program": "dft", "in_general": "The crystal is relaxed with density functional theory in a plane-wave PAW code, using B3LYP, a hybrid functional that was fitted to molecules, with a fifth of exact exchange, with spin. DFT starts from a learned potential's guess (PET-MAD or PET-OMat) where that lies near the starting structure, and from the starting structure too where the guess goes far. A few collinear magnetic orders are tried wherever a moment survives, and the relaxation keeps the starting symmetry unless such an order lowers it. All this is at 0 K, for perfectly ordered crystals, without zero-point energy, spin–orbit coupling, a Hubbard U or long-range dispersion forces. Here r²SCAN relaxes each crystal first and searches its magnetic orders. B3LYP then relaxes it again on a coarser k-mesh, and its energy is corrected to the usual mesh by the change that r²SCAN shows between the two. In HSE06, where we tested it, that leaves an error of about 2 meV per atom in an insulator, and up to 20 in a metal. Where both functionals give a crystal no moments and a gap of over 0.15 eV, and r²SCAN shows that the coarser mesh displaces its structure, that is corrected in the same way.", "caveats": ["Elemental Ni's magnetic order and energy are in doubt, since its d orbitals have several states. In our tests in HSE06, a ferromagnet of lower symmetry lay 0.05 eV per atom below the cubic one that was compared."]}, "notes": ["B3LYP began from r²SCAN's result, and ran on a coarser k-mesh. Its energy is corrected to the usual mesh by the change that r²SCAN shows between the two, which in a metal leaves it uncertain by 5 to 20 meV per atom.", "Elemental Ni's magnetic order and energy are in doubt, since its d orbitals have several states. In our tests in HSE06, a ferromagnet of lower symmetry lay 0.05 eV per atom below the cubic one that was compared."], "caution": "Some of these results are doubtful; see the notes after them.", "structure": {"cell": {"a": 5.461, "b": 28.259, "c": 5.579}, "sites": [["La", "8f", 0, 0.0685, 0.4952], ["La", "8f", 0, 0.1993, 0.4871], ["Ni", "4a", 0, 0, 0], ["Ni", "8f", 0, 0.1381, 0.9968], ["O", "8e", 0.25, 0.0126, 0.25], ["O", "8e", 0.25, 0.1311, 0.25], ["O", "8e", 0.25, 0.3523, 0.25], ["O", "8f", 0, 0.0653, 0.9256], ["O", "8f", 0, 0.2174, 0.0549]], "relaxed_in": "B3LYP", "starting_structure": "a measured one from the Crystallography Open Database", "before_relaxation": {"space_group": "Cmce", "cell": {"a": 5.413, "b": 27.96, "c": 5.462}, "sites": [["La", "8f", 0, 0.0674, 0.4985], ["La", "8f", 0, 0.1997, 0.4908], ["Ni", "4a", 0, 0, 0], ["Ni", "8f", 0, 0.138, 0.9963], ["O", "8e", 0.25, 0.0057, 0.25], ["O", "8e", 0.25, 0.1338, 0.25], ["O", "8e", 0.25, 0.3549, 0.25], ["O", "8f", 0, 0.0689, 0.9553], ["O", "8f", 0, 0.2147, 0.0301]]}}, "values": {"volume_Å3_per_atom": 12.66, "density_g_per_cm3": 6.88, "formation_energy_eV_per_atom": -2.693, "magnetic_order": "ferromagnetic", "net_spin_moment_μB_per_formula_unit": 4.0, "largest_atomic_spin_moment_μB": 1.44}, "measured": ["Measured at an unlisted temperature: a = 5.413 Å, b = 27.960 Å and c = 5.462 Å (Ling et al., Journal of Solid State Chemistry 152, 517, 2000; COD 1521522). The relaxed volume is 4.2% larger. In the measured cell, the relaxed fractional coordinates put every atom within 0.20 Å of its measured place."], "notes_on_the_results": {"notes": ["Relaxed La₄Ni₃O₁₀: space group Cmce, 34 atoms in the primitive cell, 12.66 Å³ per atom, 6.88 g/cm³", "Neighbours: La1 has 11 O at 2.40 to 3.02 Å [1 more O at 3.18 Å]. La2 has 9 O (8 at 2.39 to 2.79 and 1 at 3.21 Å). Ni1 has 6 O (2 at 1.89 and 4 at 1.98 Å) [NiO₆ octahedron, angles 87 to 93°]. Ni2 has 6 O at 1.96 to 2.27 Å [NiO₆ octahedron, uneven bonds]. O1 and O3 have 2 Ni at 1.96 to 1.98 Å (159 to 164° apart) and 4 La (2 at 2.48 to 2.50 and 2 at 2.98 to 3.02 Å). O2 has 2 Ni at 1.97 Å (169° apart) and 4 La (2 at 2.62 and 2 at 2.71 Å). O4 has 2 Ni at 1.89 and 2.10 Å (156° apart) and 3 La (1 at 2.40 and 2 at 2.77 Å). O5 has 1 Ni at 2.27 Å and 5 La (2 at 2.39 to 2.47, 2 at 2.79 and 1 at 3.21 Å). The shortest La–Ni distance is 3.23 Å, La–La 3.70 Å and Ni–Ni 3.88 Å.", "DFT ends in this structure both from the starting structure and from a learned potential's guess. Those two relaxations were in r²SCAN, from whose result B3LYP went on.", "Formation energy: −2.693 eV per atom, from double hcp La (space group P6_3/mmc), ferromagnetic fcc Ni (space group Fm-3m) and O₂ molecules.", "Magnetism: ferromagnetic, with a net moment of 4.00 μB per formula unit (μ₀M = 0.217 T). The pairs that O bridges at over 140° are Ni–O–Ni at 3.88 to 3.93 Å (156 to 169°). The moments within atomic spheres, whose radii are about 0.4 of each atom's shortest bond and so grow with it, are Ni1 0.92, Ni2 1.44, O5 0.06 μB. This order is the lowest that a search in r²SCAN found from 22 collinear starts. In r²SCAN itself, the best order with opposed spins lies 0.1 meV per Ni below parallel spins.", "The d or f electrons can settle in several states. Started from orbitals that a U had ordered, they end 7 meV per atom lower than from the usual start, before B3LYP moves any atom, and that state is given. The U itself isn't in the result. In a metal so small a difference may come from the coarse k-mesh, so the other state may be the lower.", "r²SCAN had relaxed the crystal to 12.18 Å³ per atom.", "Band gap (B3LYP): not settled. The run ends with no gap, but an unscreened hybrid keeps a slight overlap of bands that its start had, so a gap of a few tenths of an eV isn't ruled out."]}, "run_times": {"this_calculation": ["The learned potential PET-OMat, first guess at the structure, which DFT may not use (34 atoms): 14 s on 4 vCPUs (AMD EPYC).", "r²SCAN single point, 2 runs (34 atoms): 18 s (60 k-points, light settings) and 36 s (20 k-points, spin-polarised) on 4 vCPUs (Intel Xeon).", "r²SCAN single point, 23 runs (spin-polarised): from 21 s (34 atoms, 60 k-points, light settings) to 3.7 min (68 atoms, 120 k-points) on 16 vCPUs, summing to 25 min.", "r²SCAN relaxation, 4 runs (34 atoms, spin-polarised): from 45 s (40 k-points, 5 steps) to 3.1 min (240 k-points, 6 steps) on 16 vCPUs, summing to 7.3 min.", "r²SCAN single point, 6 runs (spin-polarised, light settings): from 41 s to 10 min (both of those: 34 atoms, 60 k-points) on 16 vCPUs, summing to 23 min.", "r²SCAN relaxation (34 atoms, 100 k-points, spin-polarised, 15 steps): 26 min on 16 vCPUs (AMD EPYC).", "r²SCAN+U single point, 32 runs (spin-polarised): from 13 s (34 atoms, 36 k-points) to 4.0 min (34 atoms, 60 k-points, light settings) on 16 vCPUs, summing to 26 min.", "r²SCAN+U single point, 6 runs (34 atoms, light settings): from 29 s (60 k-points) to 97 s (20 k-points, spin-polarised) on 4 vCPUs (Intel Xeon), summing to 6.7 min.", "r²SCAN+U search for the lowest filling of the orbitals, 2 runs (34 atoms, 9 k-points, spin-polarised, light settings): 59 s to 4.0 min each on 4 vCPUs (Intel Xeon).", "r²SCAN+U single point (34 atoms, 20 k-points, spin-polarised, light settings): 85 s on 4 vCPUs (Intel Xeon).", "B3LYP single point, 2 runs (34 atoms, 30 k-points, spin-polarised): 9.1 to 36 min each on 32 vCPUs.", "PBEsol+U single point, 5 runs (34 atoms, 9 k-points, spin-polarised): 19 to 49 s each on 4 vCPUs (Intel Xeon), summing to 3.0 min.", "PBEsol+U search for the lowest filling of the orbitals (34 atoms, 9 k-points, spin-polarised, light settings): 9.7 min on 4 vCPUs (Intel Xeon).", "PBEsol+U single point (34 atoms, 9 k-points, spin-polarised): 46 s on 4 vCPUs (Intel Xeon).", "B3LYP relaxation (34 atoms, 30 k-points, spin-polarised, 12 steps): 57 min on 32 vCPUs (AMD EPYC).", "Together these used 85 vCPU-hours."]}}